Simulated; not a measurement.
{"formula": "Sc2Mn2Fe15", "space_group": "R-3m", "property": "magnetic ground state among collinear orders", "method": {"name": "r²SCAN", "program": "dft", "known_error": "On metals of V to Ni other than oxides and halides in our tests, it told rightly whether a magnet has a net moment or is an antiferromagnet in 82 of 96, made strong magnets' net moments 14% too large on average, and gave moments to 13 of 22 that have no magnetic order. Its competing phases and elements may have used any of our builds. Put on one zero, their energies agreed within 0.13 meV per atom in nine of ten, but about one magnetic run in fifty ended in another state."}, "notes": ["The moments are spins alone, and a site's is that within a sphere whose radius is about 0.4 of its atom's shortest bond.", "A label such as Fe1 counts that element's sites, in the structure's order.", "Moments that are too large can reverse the polarisation's sign, as they do in iron.", "r²SCAN puts the magnetic metals Cr, Fe and Co too low in energy beside many of their compounds, so one that has been made can seem unstable, most of all where that element is among its competing phases.", "In our tests r²SCAN made most magnetic metals' net moments too large, a few by over half. A weak moment can be several times too large, and even a large one may not be real."], "caution": "Some of these results are doubtful; see the notes after them.", "structure": {"cell": {"a": 8.517, "c": 12.202}, "sites": [["Sc", "6c", 0, 0, 0.3458], ["Mn", "6c", 0, 0, 0.105], ["Fe", "9d", 0.5, 0, 0.5], ["Fe", "18f", 0.3036, 0, 0], ["Fe", "18h", 0.1693, 0.8307, 0.1775]], "relaxed_in": "r²SCAN", "starting_structure": "a guess, made by putting other elements into a known structure and scaling its cell"}, "values": {"magnetic_order": "ferrimagnetic", "kind_of_order_is_decided_in_this_method": true, "net_moment_μB_per_formula_unit": 44.39, "magnetisation_T": 2.02, "site_moments_μB": {"Sc": -0.57, "Mn": 3.57, "Fe1": 2.54, "Fe2": 2.8, "Fe3": 2.77}, "spin_polarisation_at_fermi_level_percent": -59, "list_of_orders": [{"order": "parallel spins on Mn, Fe1, Fe2 and Fe3 with Sc opposed", "energy_meV_per_magnetic_atom": 0}, {"order": "Fe opposed to Mn (spins opposed in none of the Fe1–Fe2 pairs at 2.42 Å and all of the Fe1–Mn pairs at 2.57 Å)", "energy_meV_per_magnetic_atom": 53}, {"order": "spins opposed in 1/6 of the Fe1–Fe2 pairs at 2.42 Å and 1/6 of the Fe1–Mn pairs at 2.57 Å", "energy_meV_per_magnetic_atom": 73}, {"order": "spins opposed in all of the Fe1–Fe2 pairs at 2.42 Å and all of the Fe1–Mn pairs at 2.57 Å", "energy_meV_per_magnetic_atom": 190}]}, "ground_state": {"method": "r²SCAN", "program": "dft", "energy_above_hull_meV_per_atom": 86}, "notes_on_the_results": {"notes": ["By their coarse meshes of k-points, the list's energies can be several meV off.", "The polarisation is averaged over about 0.1 eV, and is negative since it favours the minority spin.", "This is the lowest state found from 15 collinear starts. The list's distances and energies, per Mn or Fe atom, are from rougher runs with fewer k-points, on the structure relaxed from parallel spins. With the two compared states relaxed and with the full k-points, the best other state whose large spins aren't parallel lies 48 meV per Mn or Fe atom higher. The list leaves out further states, from +175 up."]}}